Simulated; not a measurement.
{"material": "amorphous SiO₂/largely crystalline HfO₂ with an oxide layer of 75% Gd and 25% Ba", "family": "dipole layers between amorphous silica and largely crystalline hafnia", "design": {"dopant": "Ba", "codopant": "Gd", "share": 75}, "added_cations_1e14_per_cm2": {"Ba": 1.81, "Gd": 5.44}, "method": "Learned potentials made this structure. NEP89 quenched the two films, and PET-MAD relaxed them, and then, with every mass set to 25 u, melted the middle of the stack at 5000 K, held it at 3200 K for 4.5 ps, cooled it to 1400 K in 9 ps and then to 100 K, and relaxed it. r²SCAN in VASP at 420 eV (PAW, Γ point, dipole correction) then relaxed it for up to 12 steps, towards 0.12 eV/Å. Atoms tagged 0 stayed where the potentials put them, and those tagged 2 moved as one body. A threshold shift is the vacuum step of a blank, which is the same stack with a layer of HfO₂, less this stack's. The learned potential is poor for open 4f shells, so it melted Y in place of Gd, and only the DFT relaxation tells the two apart. There Gd is trivalent, with its 4f electrons held in the core, so their levels are left out of the gap. Our DFT code has no PAW file of Eu, Gd or Yb with 4f in the core, so VASP calculated these cells. The undoped ones are our DFT code's.", "check_against_measurements": "This method missed its check: for six elements, differences between mean shifts were 0.32 V off, where 0.25 was allowed and predicting no change gives 0.44. That supports a large change's direction, and not its size. The other quantities are unchecked. No measured shift was compared for Ba. Measured with Gd alone, in other stacks: about −0.35 V from a cap of unknown dose, though +0.11 V without the gate's silicon overlayer (Caraveo-Frescas et al., Applied Physics Letters, 2012).", "limits": "There is no silicon channel, gate metal or fixed charge, and the layer was put at the interface by hand. The potentials have no explicit long-range electrostatics. PET-MAD's energies favour large dipoles more than r²SCAN's do, so it probably exaggerates differences between layers. The slab's free faces can set its gap. The melt's height is fixed by an assumed volume for each oxide, which the added thickness mostly repeats.", "note": "This is one small glass. Its step scatters from glass to glass by 0.6 to 1.2 V, depending on the layer, so only the mean of many is a prediction. A state's shares are of its weight inside VASP's PAW spheres, and another division would give other shares.", "zero_of_the_shifts": "The blank only adds HfO₂ to HfO₂, which should shift nothing, yet its vacuum step lies 0.26 ± 0.05 V from that of the stack with no layer, for an unknown cause. So the zero of these shifts is unsure by about that much, and those from the blank were mostly more negative than the measured ones.", "threshold_shift_of_all_cells_V": {"mean": -0.857, "standard_error": 0.074, "cells": 128, "mean_from_the_stack_with_no_layer": -0.592}, "r2SCAN": {"vacuum_step_hafnia_less_silica_eV": -0.441, "slab_gap_eV": 4.108, "highest_filled_state_shares": {"O": 0.95, "Si": 0.0, "Hf": 0.05, "Gd": 0.0, "Ba": 0.0}, "lowest_empty_state_shares": {"O": 0.3, "Si": 0.07, "Hf": 0.1, "Gd": 0.47, "Ba": 0.06}, "threshold_shift_V": -0.848, "largest_force_left_eV_per_angstrom": 0.112, "dopants": {"Ba": {"effective_coordination_number": 5.21, "oxygen_bond_angstrom": 2.657, "share_of_its_oxygens_on_Si": 0.36, "share_of_its_oxygens_on_Hf": 0.64}, "Gd": {"effective_coordination_number": 5.17, "oxygen_bond_angstrom": 2.294, "share_of_its_oxygens_on_Si": 0.24, "share_of_its_oxygens_on_Hf": 0.76}}, "Si_O_Si_bridges": 46, "oxygens_on_one_Si": 5, "O_O_bonds": 0}, "structure_from_the_learned_potentials": {"cell_angstrom": [10.5, 10.5, 29.0], "elements": "O O O Si O Si Si Si Si O O O Si O O Si O O Si O Si O O Si O Si O Si O Si O O O O O Si O O Si O Si O O O O O O Si O O O O O O O Si O Si Si Si Si O Si O O O O O Si O O O O Hf O Hf Hf O O O O O O O O O Hf Hf O O O Hf O Hf O O O O Hf O Hf O O O Hf O Hf Hf O O O O Hf Hf Hf O Hf Hf O Hf O O O Hf Hf Hf O O O Hf O Hf O O O O O O O O Hf O O O O O O O Gd O Gd Gd O O Gd O O Ba O Gd O Ba Gd", "tags": "1010011110010111110000110000100011111101010100100001000111101011010101002212212212222111212111222221221121112122122111121111221212211121211112221111111111111111111", "positions_angstrom": [[0.994, 3.962, 10.093], [8.64, 5.703, 7.38], [2.287, 9.793, 8.941], [5.654, 4.928, 6.57], [6.681, 10.021, 8.679], [5.962, 0.932, 8.94], [0.865, 4.737, 12.615], [3.344, 6.432, 11.163], [1.78, 4.915, 9.063], [6.353, 4.644, 8.016], [8.553, 8.902, 7.261], [1.255, 3.11, 12.408], [1.719, 0.686, 8.361], [6.034, 8.458, 11.885], [5.035, 6.438, 10.763], [9.415, 0.494, 11.005], [4.622, 0.722, 9.818], [9.66, 2.144, 10.794], [2.967, 1.622, 5.792], [2.766, 3.223, 5.481], [8.082, 9.222, 8.759], [2.188, 3.916, 7.85], [7.364, 7.923, 9.633], [1.695, 2.684, 10.836], [8.873, 7.211, 5.233], [7.969, 4.474, 8.227], [9.904, 9.843, 5.22], [2.728, 4.519, 6.434], [7.982, 0.588, 11.879], [0.227, 0.651, 5.762], [0.451, 7.987, 6.602], [4.494, 1.259, 5.298], [7.661, 3.231, 11.982], [9.14, 10.101, 9.641], [8.484, 4.401, 9.742], [3.129, 8.436, 9.088], [1.399, 1.479, 9.749], [5.954, 6.576, 13.941], [8.563, 2.838, 5.839], [3.308, 2.616, 11.017], [8.208, 5.837, 5.809], [6.89, 1.882, 9.893], [2.876, 1.287, 7.386], [5.496, 1.601, 12.152], [8.455, 3.114, 7.452], [5.592, 3.574, 5.704], [2.025, 5.711, 12.019], [9.53, 8.482, 6.048], [0.432, 0.506, 7.377], [6.58, 5.996, 5.762], [1.726, 0.815, 5.099], [3.079, 5.475, 9.796], [4.114, 5.325, 6.696], [0.811, 6.047, 8.388], [7.326, 1.817, 5.423], [5.848, 7.814, 10.36], [3.235, 0.172, 12.062], [4.134, 1.23, 11.296], [5.207, 7.848, 13.214], [1.43, 6.865, 7.136], [6.955, 1.834, 11.523], [1.761, 5.754, 5.985], [8.983, 3.639, 11.078], [9.803, 4.737, 11.987], [8.563, 4.352, 5.153], [4.729, 8.504, 9.337], [5.712, 1.647, 7.537], [3.705, 7.39, 12.643], [5.797, 2.002, 5.966], [2.542, 7.816, 10.509], [2.737, 7.598, 7.767], [9.898, 2.016, 5.458], [8.22, 3.02, 22.087], [9.694, 10.019, 23.472], [5.187, 5.103, 18.155], [9.696, 3.019, 23.472], [1.857, 8.269, 22.369], [6.775, 8.248, 20.279], [0.49, 4.767, 23.839], [2.97, 6.519, 22.084], [7.165, 3.099, 18.185], [5.691, 6.521, 21.89], [8.549, 1.27, 23.9], [3.298, 4.769, 23.898], [8.218, 6.522, 22.088], [7.302, 0.741, 15.895], [5.908, 3.055, 19.712], [3.108, 4.839, 18.517], [0.489, 8.27, 23.842], [1.662, 4.729, 20.24], [5.69, 10.019, 21.891], [6.036, 10.006, 19.604], [1.707, 3.096, 18.134], [0.316, 6.454, 19.78], [0.443, 3.018, 21.884], [5.738, 1.269, 23.847], [2.972, 3.019, 22.083], [8.549, 8.271, 23.901], [4.444, 3.018, 23.474], [7.752, 9.821, 18.191], [7.107, 1.27, 22.376], [3.296, 1.27, 23.897], [7.664, 6.489, 18.322], [9.779, 8.197, 19.352], [7.109, 4.77, 22.374], [1.551, 6.448, 18.246], [5.929, 6.525, 19.562], [0.316, 10.009, 19.737], [0.441, 10.018, 21.885], [3.997, 3.087, 19.316], [0.441, 6.52, 21.885], [8.55, 4.772, 23.899], [1.572, 9.746, 16.063], [7.105, 8.27, 22.377], [1.859, 4.767, 22.369], [9.736, 1.207, 19.132], [8.028, 1.388, 17.603], [3.096, 8.211, 18.655], [6.749, 4.788, 20.305], [4.441, 10.019, 23.475], [1.653, 8.258, 20.26], [0.369, 0.616, 15.393], [9.588, 5.891, 16.388], [8.41, 4.656, 17.51], [1.858, 1.27, 22.368], [9.694, 6.52, 23.471], [5.276, 8.076, 17.859], [5.738, 4.768, 23.844], [1.6, 1.254, 20.237], [4.442, 6.518, 23.474], [5.693, 3.018, 21.89], [8.621, 8.107, 17.502], [3.84, 6.57, 19.561], [3.09, 5.223, 16.493], [3.296, 8.269, 23.896], [5.559, 0.893, 18.094], [0.489, 1.27, 23.839], [4.031, 9.814, 19.498], [1.384, 8.539, 14.399], [6.836, 1.279, 20.278], [0.42, 2.962, 19.628], [2.969, 10.019, 22.084], [8.218, 10.02, 22.088], [5.737, 8.269, 23.849], [0.652, 5.153, 14.162], [3.274, 0.456, 16.344], [9.749, 4.711, 19.235], [1.615, 9.944, 18.226], [1.925, 9.08, 12.381], [10.397, 8.526, 16.632], [8.064, 6.137, 14.62], [5.396, 10.053, 16.209], [2.872, 8.085, 16.648], [7.025, 5.042, 16.008], [1.23, 6.643, 15.915], [7.755, 7.995, 15.669], [5.05, 8.954, 14.381], [8.919, 10.04, 14.286], [9.299, 2.881, 16.92], [3.212, 1.167, 18.476], [10.493, 10.23, 11.905], [1.086, 2.928, 15.588], [5.119, 6.284, 16.278]]}, "structure_after_r2SCAN": {"cell_angstrom": [10.5, 10.5, 29.0], "elements": "O O O Si O Si Si Si Si O O O Si O O Si O O Si O Si O O Si O Si O Si O Si O O O O O Si O O Si O Si O O O O O O Si O O O O O O O Si O Si Si Si Si O Si O O O O O Si O O O O Hf O Hf Hf O O O O O O O O O Hf Hf O O O Hf O Hf O O O O Hf O Hf O O O Hf O Hf Hf O O O O Hf Hf Hf O Hf Hf O Hf O O O Hf Hf Hf O O O Hf O Hf O O O O O O O O Hf O O O O O O O Gd O Gd Gd O O Gd O O Ba O Gd O Ba Gd", "tags": "1010011110010111110000110000100011111101010100100001000111101011010101002212212212222111212111222221221121112122122111121111221212211121211112221111111111111111111", "positions_angstrom": [[0.971, 3.947, 10.064], [8.64, 5.703, 7.38], [2.282, 9.792, 8.954], [5.654, 4.928, 6.57], [6.681, 10.021, 8.679], [5.963, 0.933, 8.942], [0.857, 4.697, 12.533], [3.392, 6.379, 11.109], [1.769, 4.906, 9.056], [6.353, 4.644, 8.016], [8.553, 8.902, 7.261], [1.232, 3.062, 12.35], [1.719, 0.686, 8.361], [6.047, 8.439, 11.751], [5.073, 6.402, 10.612], [9.396, 0.513, 10.971], [4.622, 0.72, 9.819], [9.633, 2.153, 10.739], [2.967, 1.622, 5.792], [2.766, 3.223, 5.481], [8.082, 9.222, 8.759], [2.188, 3.916, 7.85], [7.383, 7.884, 9.539], [1.702, 2.676, 10.796], [8.873, 7.211, 5.233], [7.969, 4.474, 8.227], [9.904, 9.843, 5.22], [2.728, 4.519, 6.434], [7.979, 0.591, 11.862], [0.227, 0.651, 5.762], [0.451, 7.987, 6.602], [4.494, 1.259, 5.298], [7.66, 3.239, 11.979], [9.132, 10.109, 9.62], [8.461, 4.424, 9.739], [3.148, 8.444, 9.062], [1.386, 1.473, 9.734], [6.137, 6.423, 13.658], [8.563, 2.838, 5.839], [3.313, 2.64, 10.972], [8.208, 5.837, 5.809], [6.886, 1.891, 9.89], [2.876, 1.287, 7.386], [5.49, 1.647, 12.141], [8.455, 3.114, 7.452], [5.592, 3.574, 5.704], [2.016, 5.67, 11.964], [9.53, 8.482, 6.048], [0.432, 0.506, 7.377], [6.58, 5.996, 5.762], [1.726, 0.815, 5.099], [3.091, 5.416, 9.772], [4.114, 5.325, 6.696], [0.811, 6.047, 8.388], [7.326, 1.817, 5.423], [5.865, 7.786, 10.246], [3.236, 0.225, 12.074], [4.139, 1.259, 11.286], [5.317, 7.707, 13.068], [1.43, 6.865, 7.136], [6.954, 1.841, 11.525], [1.761, 5.754, 5.985], [8.96, 3.636, 11.051], [9.793, 4.738, 11.929], [8.563, 4.352, 5.153], [4.747, 8.514, 9.253], [5.712, 1.647, 7.537], [3.798, 7.229, 12.563], [5.797, 2.002, 5.966], [2.59, 7.774, 10.464], [2.737, 7.598, 7.767], [9.898, 2.016, 5.458], [8.332, 2.79, 21.77], [9.806, 9.789, 23.155], [5.305, 4.86, 17.869], [9.808, 2.789, 23.155], [1.969, 8.039, 22.052], [6.876, 8.02, 19.984], [0.602, 4.537, 23.523], [3.082, 6.289, 21.767], [7.343, 2.94, 17.935], [5.803, 6.291, 21.573], [8.661, 1.04, 23.584], [3.41, 4.539, 23.581], [8.33, 6.292, 21.771], [7.49, 0.613, 15.715], [6.019, 2.813, 19.403], [3.237, 4.629, 18.242], [0.601, 8.04, 23.526], [1.772, 4.51, 19.937], [5.802, 9.789, 21.574], [6.181, 9.808, 19.372], [1.838, 2.903, 17.854], [0.434, 6.234, 19.496], [0.555, 2.788, 21.567], [5.85, 1.039, 23.53], [3.084, 2.789, 21.767], [8.661, 8.041, 23.584], [4.556, 2.788, 23.157], [7.741, 9.6, 17.893], [7.219, 1.04, 22.059], [3.409, 1.04, 23.58], [7.723, 6.263, 18.047], [9.889, 7.972, 19.068], [7.221, 4.54, 22.057], [1.685, 6.257, 17.984], [6.036, 6.284, 19.288], [0.447, 9.764, 19.45], [0.553, 9.788, 21.568], [4.104, 2.934, 19.091], [0.553, 6.29, 21.568], [8.662, 4.542, 23.583], [1.722, 9.584, 15.857], [7.217, 8.041, 22.06], [1.971, 4.538, 22.052], [9.87, 0.938, 18.824], [8.212, 1.234, 17.425], [3.231, 7.983, 18.378], [6.855, 4.55, 20.006], [4.553, 9.789, 23.158], [1.775, 8.042, 19.964], [0.662, 0.462, 14.99], [9.657, 5.916, 16.28], [8.547, 4.474, 17.269], [1.97, 1.04, 22.051], [9.806, 6.29, 23.155], [5.361, 7.801, 17.573], [5.85, 4.538, 23.528], [1.688, 1.044, 19.943], [4.554, 6.288, 23.158], [5.805, 2.788, 21.573], [8.722, 7.879, 17.237], [3.957, 6.336, 19.274], [3.207, 5.02, 16.223], [3.408, 8.039, 23.579], [5.658, 0.826, 17.956], [0.601, 1.04, 23.523], [4.197, 9.563, 19.188], [1.433, 8.334, 14.21], [7.038, 1.071, 19.985], [0.541, 2.758, 19.32], [3.081, 9.79, 21.768], [8.33, 9.79, 21.771], [5.849, 8.039, 23.532], [0.581, 5.03, 14.08], [3.424, 0.267, 16.112], [9.878, 4.518, 18.971], [1.765, 9.723, 17.969], [1.918, 9.081, 12.267], [10.433, 8.545, 16.407], [8.27, 5.971, 14.345], [5.625, 9.831, 16.077], [2.979, 7.929, 16.384], [7.239, 4.802, 15.7], [1.344, 6.49, 15.707], [7.802, 7.837, 15.443], [5.137, 8.759, 14.26], [9.072, 9.872, 14.179], [9.51, 2.718, 16.743], [3.346, 0.979, 18.234], [10.505, 10.249, 11.827], [1.397, 2.732, 15.3], [5.284, 6.073, 15.998]]}, "run_times": ["melt and quench of 2 cells with the learned potential PET-MAD, 64 runs (163 atoms): 2,073 to 5,103 s each on 4 vCPUs (AMD EPYC, Intel Xeon).", "r²SCAN relaxation in VASP, 128 runs (163 atoms): 1,079 to 4,768 s each on 16 vCPUs (AMD EPYC, Intel Xeon).", "HSE06 single point in VASP, 4 runs (163 atoms): 1,829 to 2,457 s each on 16 vCPUs (AMD EPYC, Intel Xeon)."]}